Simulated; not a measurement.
{"formula": "BaSr8", "space_group": "C2/m", "property": "Bader charges", "method": {"name": "r²SCAN, with Bader's analysis of the density", "program": "our DFT code", "known_error": "In our tests on over 100 crystals, our DFT code's and VASP's mean charges of an element differed by 0.01 e in the median, and by about 0.3 e at most, in perchlorates, where our DFT code's match a calculation with all the electrons."}, "notes": ["Sites are numbered by element in the order of the structure's list, and are given only where an element's atoms differ by 0.05 e or more.", "A Bader charge is not an oxidation state: in a salt it's usually smaller, and in an alloy it also counts how the atoms share the space.", "Our own script averages the atoms' charges, and gives any maximum of the density on a bond between two like atoms of a non-metal or metalloid to those atoms.", "Electrons between the atoms, as in an electride, count as an atom's unless the density has a maximum there."], "caution": "The crystal's structure or ground state is in some doubt; see the notes after the results.", "values": {"mean_charges_e": {"Ba": 0.34, "Sr": -0.04}, "charges_of_unlike_sites_e": {"Sr1": 0.11, "Sr2": -0.07, "Sr3": -0.19, "Sr4": -0.02}, "mean_basin_volumes_Å3": {"Ba": 53.1, "Sr": 57.1}}, "structure": {"cell": {"a": 15.401, "b": 4.862, "c": 14.332, "beta": 108.11}, "sites": [["Ba", "2a", 0, 0, 0], ["Sr", "4i", 0.0005, 0, 0.6653], ["Sr", "4i", 0.3305, 0, 0.1136], ["Sr", "4i", 0.3324, 0, 0.7736], ["Sr", "4i", 0.3331, 0, 0.4448]], "relaxed_in": "r²SCAN", "starting_structure": "a guess, made by putting other elements into another crystal's structure, and relaxing or resizing it with learned potentials"}, "ground_state": {"method": "r²SCAN", "program": "our DFT code", "energy_above_hull_meV_per_atom": 25, "magnetic_order": "none", "kind_of_order_is_decided_in_this_method": false}, "notes_on_the_results": {"notes": ["The remaining notes are on the crystal's structure and ground state.", "Another structure of this formula, one from Alexandria in space group I4/mmm, lies 13 meV per atom below the crystal.", "A rougher run with a net moment of 1 μB held in the primitive cell lay 29 meV per atom lower, so a state with moments probably lies lower."]}, "run_times": {"this_property": ["Our DFT code, r²SCAN single point with Bader charges (9 atoms, 180 k-points): 16 s on 16 vCPUs (Intel Xeon)."]}}